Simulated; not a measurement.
{"formula": "Pu4Sb2AsN2", "space_group": "C2/m", "property": "relaxed structure and formation energy", "method": {"name": "r²SCAN", "program": "dft", "known_error": "On compounds of Pa to Cm in our tests, with or without rVV10, it missed over 50 measured formation enthalpies by 0.07 to 0.08 eV per atom and 147 volumes by 2.2% on average."}, "notes": ["The values with spin–orbit coupling rest on a further run, with no atom moved and the spins started along c. All the others leave it out. With Pa to Cm we haven't tested the coupling's effect on the formation energy against measurement, and it can differ much between functionals and between programs.", "The hull is built from a list of measured and predicted phases of these elements, in the same method. Most of those were relaxed by a learned potential and then loosely by DFT, which in a few left the potential's cell as it was.", "In our tests the cohesive energies of Th to Cm missed by up to 1 eV per atom.", "The density takes Pu's mass number as 244.", "The states at the Fermi level are averaged over about 0.1 eV.", "A label such as Pu1 counts that element's sites, in the structure's order.", "Our list of phases has no other structure of this formula, so none was compared.", "A partly filled 5f shell has several states in r²SCAN, and a calculation can end in one that is up to 0.1 eV per atom above the lowest, with another gap and another ranking of the magnetic orders. In our tests, r²SCAN's volumes for metals with moments on plutonium ran from 6% too small to 10% too large.", "The moments on plutonium are the spins alone, without the orbital moment, which opposes the spin and is usually as large or larger. The real moments on plutonium, and their order, may be quite different, and in many such metals they vanish. With five 5f electrons plutonium's real moment is about 1 μB at most, and with six it is zero, so a larger spin here doesn't mean a larger real moment.", "Plutonium has no stable isotope, so this crystal is radioactive.", "DFT can miss strong correlation in the 5f bands of plutonium, so the real states at the Fermi level may be quite different.", "r²SCAN can give a metal moments that are too large, or that the real one lacks, and can choose the wrong order."], "caution": "Some of these results are doubtful; see the notes after them.", "structure": {"cell": {"a": 15.55, "b": 3.993, "c": 7.253, "beta": 112.29}, "sites": [["Pu", "4i", 0.214, 0, 0.16], ["Pu", "4i", 0.4626, 0, 0.2463], ["Sb", "4i", 0.1323, 0, 0.5239], ["As", "2a", 0, 0, 0], ["N", "4i", 0.3213, 0, 0.0191]], "relaxed_in": "r²SCAN", "before_relaxation": {"source": "a calculated one from the Alexandria database", "left_out_as_compressed": true, "compared_with": "the relaxed cell, which is over 3% larger"}}, "values": {"formation_energy_eV_per_atom": -1.252, "energy_above_hull_meV_per_atom": 12, "cohesive_energy_eV_per_atom": 4.64, "band_gap_eV": 0.0, "states_at_fermi_level_per_eV_per_atom": 0.63, "unenhanced_sommerfeld_coefficient_mJ_per_K2_per_mol_of_atoms": 1.49, "density_g_per_cm3": 10.54, "volume_Å3_per_atom": 23.15, "magnetic_order": "antiferromagnetic", "kind_of_order_is_decided_in_this_method": true, "net_moment_μB_per_formula_unit": 0.0, "formation_energy_with_spin_orbit_eV_per_atom": -1.279, "band_gap_with_spin_orbit_eV": 0.0, "states_at_fermi_level_with_spin_orbit_per_eV_per_atom": 0.82, "dimensions_of_bonding": 3, "is_polar": false, "nearest_neighbours_Å": {"Pu–N": 2.19, "Pu–As": 2.88, "Pu–Sb": 3.29}, "neighbours": {"Pu1": "3 N (1 at 2.26 and 2 at 2.33 Å), 1 As at 3.08 Å, 3 Sb (2 at 3.29 and 1 at 3.33 Å) and 2 Pu at 3.55 Å", "Pu2": "1 N at 2.19 Å, 2 As at 2.88 Å, 4 Sb (2 at 3.29 and 2 at 3.31 Å) and 1 Pu at 3.41 Å", "Sb": "7 Pu (4 at 3.29, 2 at 3.31 and 1 at 3.33 Å)", "As": "6 Pu (4 at 2.88 and 2 at 3.08 Å) [AsPu₆ octahedron, angles 78 to 102°]", "N": "4 Pu (1 at 2.19, 1 at 2.26 and 2 at 2.33 Å) [NPu₄ tetrahedron, angles 101 to 118°]"}, "shortest_distances_of_other_pairs_Å": {"Sb–Sb": 3.99}, "lowest_mixture_of_other_formulas": [{"formula": "Pu3Sb2N2", "space_group": "C2/m", "share_of_atoms": 0.778, "formation_energy_eV_per_atom": -1.221, "structure_is_from": "Alexandria"}, {"formula": "PuAs", "space_group": "Fm-3m", "share_of_atoms": 0.222, "formation_energy_eV_per_atom": -1.414, "structure_is_from": "the Materials Project"}], "energy_above_that_mixture_meV_per_atom": 12}, "notes_on_the_results": {"notes": ["DFT reaches this structure both by itself and after a learned potential has taken the relaxation's first steps. No distortion of lower symmetry was looked for, except any that an order of spins or orbitals brings, so the crystal may be unstable against one.", "Through its 1 As and 3 N, Pu1 shares edges with 4 Pu, and corners with 6 Pu (Pu–N/As–Pu 102 to 180°). Through its 2 As and 1 N, Pu2 shares edges with 3 Pu, and corners with 7 Pu (Pu–N/As–Pu 88 to 180°). That count leaves out Sb.", "The formation energy is relative to distorted δ-Pu (not its usual form, antiferromagnetic in r²SCAN, unlike the real metal), rhombohedral Sb, black As (not its usual form) and N₂ molecules.", "Spin–orbit coupling's change in the states at the Fermi level is so large that it may come from a sharp peak in the density of states, and is then unreliable."]}, "run_times": {"relaxation_and_ground_state": ["The learned potential PET-OMat, first guess at the structure, which DFT may not use (9 atoms): 10 s on 4 vCPUs (AMD EPYC).", "r²SCAN single point, 2 runs (9 atoms, 48 k-points, spin-polarised): 41 to 45 s each on 4 vCPUs (AMD EPYC).", "r²SCAN single point, 72 runs (spin-polarised): from 23 s (9 atoms, 240 k-points, light settings) to 7.8 min (18 atoms, 240 k-points) on 16 vCPUs (AMD EPYC), summing to 2.0 h.", "r²SCAN single point, 3 runs (spin-polarised, light settings): from 3.5 min (18 atoms, 120 k-points) to 14 min (36 atoms, 60 k-points) on 32 vCPUs (AMD EPYC), summing to 25 min.", "r²SCAN relaxation, with its SCF unconverged, 3 runs (spin-polarised): from 55 s (9 atoms, 200 k-points) to 1.9 min (9 atoms, 450 k-points) on 16 vCPUs (AMD EPYC), summing to 4.3 min.", "r²SCAN relaxation, 8 runs (spin-polarised): from 62 s (9 atoms, 200 k-points, 4 steps) to 7.8 min (9 atoms, 200 k-points, 7 steps) on 16 vCPUs, summing to 32 min.", "r²SCAN relaxation, 3 runs (spin-polarised): from 7.3 min (18 atoms, 100 k-points, 8 steps) to 8.6 min (9 atoms, 450 k-points, 7 steps) on 32 vCPUs (AMD EPYC), summing to 24 min.", "r²SCAN single point, with its SCF unconverged, 2 runs (spin-polarised, light settings): 2.8 min (18 atoms, 120 k-points) and 5.0 min (36 atoms, 60 k-points) on 16 vCPUs (AMD EPYC).", "r²SCAN single point with band energies (18 atoms, 240 k-points, bands at 165 k-points, spin-polarised): 2.1 min on 16 vCPUs (AMD EPYC).", "r²SCAN single point with density of states (18 atoms, 48 k-points, 384-point k-mesh for the density of states, spin-polarised): 59 s on 16 vCPUs (AMD EPYC).", "r²SCAN+SOC single point with density of states (18 atoms, 48 k-points, 384-point k-mesh for the density of states): 14 min on 16 vCPUs (AMD EPYC).", "Together these used 75 vCPU-hours."]}}